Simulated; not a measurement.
{"formula": "BaAg2Ga5", "space_group": "Immm", "property": "optical response and colour of a metal", "method": {"name": "r²SCAN", "program": "dft", "known_error": "In our tests on 21 metals, its reflectance near 633 nm missed the measured one by 4 percentage points in the median, but by 19 to 28 in copper, TiN and AuAl₂, and in an earlier test by 38 in VN."}, "notes": ["The spectrum is that of independent particles, without local fields or spin–orbit coupling. The free electrons' damping isn't calculated, but taken as 0.1 eV. The transitions between bands are smeared by 0.1 eV, and their lifetimes, which would smooth peaks and dips, are left out.", "A reflectance is a flat surface's at normal incidence, and the colour is that of its mirror reflection in daylight. They and ε are means over polarisations. The film is free-standing and has that mean ε, and the sunlight is AM1.5G. The sphere is far smaller than the wavelength, and a value for a range is a mean over photon energy.", "r²SCAN puts the filled d bands of Ag too high, so any transitions from them begin too low, in a true metal by some tenths of an eV.", "The lowest plasmon is taken as the first energy at which ε₁ rises through zero with an ε₂ under 2, or under 5 if that zero is sharp. The strongest peak of energy loss can lie far higher. Over 8 eV ε₁ often grazes zero, so the plasmon can be many eV wide, and another zero could have counted. Its energy hasn't been tested against measurement."], "structure": {"cell": {"a": 4.401, "b": 7.311, "c": 10.484}, "sites": [["Ba", "2a", 0, 0, 0], ["Ag", "4j", 0.5, 0, 0.255], ["Ga", "2d", 0.5, 0, 0.5], ["Ga", "8l", 0, 0.1827, 0.3651]], "relaxed_in": "r²SCAN", "starting_structure": "a guess, made by putting other elements into a known structure and scaling its cell"}, "values": {"unscreened_plasma_energy_of_free_electrons_eV": 5.17, "least_unscreened_plasma_energy_over_polarisations_eV": 4.74, "polarisation_of_plasmon_and_onset": "along a", "lowest_plasmon_eV": 11.94, "interband_onset_eV": null, "reflectance_percent": {"450 nm": 67, "550 nm": 67, "633 nm": 67, "650 nm": 67}, "permittivity_at_633_nm": {"ε1": -11, "ε2": 24}, "interband_ε2": {"0.5 eV": 77, "0.75 eV": 52, "1 eV": 44, "1.25 eV": 45, "1.5 eV": 31, "2 eV": 23, "3 eV": 11, "5 eV": 4.7}, "plasmonic_quality_−ε1/ε2_at_633_nm": 0.45, "colour_CIELAB": {"L*": 86, "a*": 0, "b*": 0, "C*": 0}, "sunlight_absorbed_by_an_opaque_piece_percent": 31, "daylight_through_a_10_nm_film_percent": 19, "width_of_hyperbolic_range_eV": 0.0, "absorption_of_a_small_sphere_in_water_um2_per_um3": {"400 to 700 nm": 13, "700 to 1350 nm": 3.7}, "mean_interband_ε2_from_800_to_2500_nm": 47}, "ground_state": {"method": "r²SCAN", "program": "dft", "energy_above_hull_meV_per_atom": 99, "magnetic_order": "none"}, "notes_on_the_results": {"notes": ["The free electrons' plasma energy is 5.17 eV (5.6 along a, 4.7 along b and 5.1 along c). The plasmon is given for light polarised along a, where the crystal conducts best. With the transitions between bands, the lowest plasmon lies at 11.94 eV, where that polarisation's ε₁ rises through zero and ε₂, with the free electrons' part, is 0.63.", "For light polarised along a, the ε₂ of the transitions between bands is already over 1 at 0.3 eV, the lowest energy that is looked at, so no onset is given. A clear window, in which it stays under 1 just above the plasmon, is looked for only where the plasmon lies under 5 eV.", "At 633 nm, by axis, ε is −17 + 22i along a, −0.84 + 26i along b and −15 + 25i along c. Depending on the polarisation, it reflects 72% along a, 58% along b and 70% along c, a contrast of 14 points.", "The absorption of a small sphere of it in water has no strong, clear peak between 0.5 and 5 eV, but rises to 107 μm² per μm³ by 5 eV. The sphere's plasmon needs ε₁ near −3.5 and a small ε₂.", "From 1.66 eV to 1.90 eV, ε₁ is negative for one polarisation and positive for another. But to count as hyperbolic it has to be larger in size than ε₂ in both, and no such range is 0.05 eV wide. Within that stretch it comes nearest at 1.76 eV, where ε is −20 + 23i along a, 1.2 + 24i along b and −16 + 27i along c."]}, "run_times": {"this_property": ["r²SCAN single point with independent-particle optics (8 atoms, 360 k-points, 112 bands, k·p interpolation between the k-points): 2.5 min on 4 vCPUs (Intel Xeon)."]}}